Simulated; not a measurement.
{"formula": "Rb3Ce2CrS6", "space_group": "C2/m", "property": "relaxed structure and formation energy", "method": {"name": "r²SCAN+rVV10", "program": "dft", "known_error": "On compounds with a large volume per atom in our tests, it missed measured formation enthalpies by 0.06 eV per atom and volumes by 1.7% on average. Its competing phases and elements may have used any of our builds. Put on one zero, their energies agreed within 0.13 meV per atom in nine of ten, but about one magnetic run in fifty ended in another state."}, "notes": ["The hull is built from a list of measured and predicted phases of these elements, in the same method. Most of those were relaxed by a learned potential and then loosely by DFT, which in a few left the potential's cell as it was.", "In our tests the cohesive energies of 22 transition metals missed by 0.4 eV per atom on average, and a compound carries its elements' errors in proportion.", "A label such as Rb1 counts that element's sites, in the structure's order.", "The formation energy is relative to bcc Rb, fcc Ce, antiferromagnetic bcc Cr and orthorhombic S₈.", "Our list of phases has no other structure of this formula, so none was compared.", "r²SCAN leaves the 4f electron of trivalent Ce at the Fermi level, which can make an insulator a metal. A partly filled 4f shell has several states in r²SCAN, and a calculation can end in one that is up to 0.1 eV per atom above the lowest.", "Beside the open 4f shell of trivalent Ce, Eu or Yb, the gap in r²SCAN+rVV10 usually opens at the 4f levels, and was 4 to 8 times too narrow in our tests on five oxides.", "r²SCAN+rVV10 can choose the wrong magnetic order, or give one to a crystal that really has none.", "The moment on Ce is the spin alone, without the orbital moment, which opposes the spin and is usually larger."], "caution": "Some of these results are doubtful; see the notes after them.", "values": {"formation_energy_eV_per_atom": -1.757, "energy_above_hull_meV_per_atom": 76, "cohesive_energy_eV_per_atom": 4.54, "band_gap_eV": 0.15, "gap_is_direct": false, "least_direct_gap_eV": 0.19, "density_g_per_cm3": 4.02, "volume_Å3_per_atom": 26.86, "magnetic_order": "ferromagnetic", "kind_of_order_is_decided_in_this_method": false, "net_moment_μB_per_formula_unit": 5.0, "dimensions_of_bonding": 3, "is_polar": false, "nearest_neighbours_Å": {"Cr–S": 2.53, "Ce–S": 2.85, "Rb–S": 3.24}, "neighbours": {"Rb1": "6 S (4 at 3.24 and 2 at 3.49 Å)", "Rb2": "6 S (2 at 3.25, 2 at 3.27 and 2 at 3.45 Å)", "Ce": "6 S (4 at 2.85 and 2 at 2.86 Å) [CeS₆ octahedron, angles 77 to 97°]", "Cr": "6 S (4 at 2.53 and 2 at 2.55 Å) [CrS₆ octahedron]", "S1": "1 Cr at 2.55 Å, 2 Ce at 2.86 Å and 3 Rb (2 at 3.27 and 1 at 3.49 Å)", "S2": "1 Cr at 2.53 Å, 2 Ce at 2.85 Å and 3 Rb (1 at 3.24, 1 at 3.25 and 1 at 3.45 Å)"}, "shortest_distances_of_other_pairs_Å": {"Rb–Rb": 3.97}, "lowest_mixture_of_other_formulas": [{"formula": "RbCeS2", "space_group": "R-3m", "share_of_atoms": 0.667, "formation_energy_eV_per_atom": -2.128, "structure_is_from": "the Materials Project"}, {"formula": "RbCrS2", "space_group": "R-3m", "share_of_atoms": 0.333, "formation_energy_eV_per_atom": -1.242, "structure_is_by_analogy": true}], "energy_above_that_mixture_meV_per_atom": 76}, "structure": {"cell": {"a": 7.008, "b": 12.134, "c": 7.937, "beta": 107.2}, "sites": [["Rb", "2a", 0, 0, 0], ["Rb", "4g", 0, 0.3275, 0], ["Ce", "4h", 0, 0.1662, 0.5], ["Cr", "2d", 0, 0.5, 0.5], ["S", "4i", 0.2654, 0, 0.6912], ["S", "8j", 0.2122, 0.3507, 0.6886]], "relaxed_in": "r²SCAN+rVV10", "before_relaxation": {"source": "a calculated one from the Alexandria database", "space_group": "C2/m", "cell": {"a": 7.157, "b": 12.059, "c": 8.038, "beta": 107.93}, "sites": [["Rb", "2a", 0, 0, 0], ["Rb", "4g", 0, 0.3307, 0], ["Ce", "4h", 0, 0.1656, 0.5], ["Cr", "2d", 0, 0.5, 0.5], ["S", "4i", 0.231, 0, 0.7016], ["S", "8j", 0.2144, 0.3469, 0.6818]]}}, "notes_on_the_results": {"notes": ["DFT reaches this structure both by itself and after a learned potential has taken the relaxation's first steps. No distortion of lower symmetry was looked for, except any that an order of spins or orbitals brings, so the crystal may be unstable against one.", "Through its 6 S, Ce shares edges with 3 Ce and 3 Cr. Through its 6 S, Cr shares edges with 6 Ce. That count leaves out Rb.", "The magnetic order is undecided, since the lowest states are too close to rank with confidence.", "The band gap is indirect, from the zone-boundary point k = (0, 0, 0.5) to a point near k = (0.53, 0, −0.49). Both edges of the gap belong to the majority spin. The least direct gap within one spin lies at a point near k = (0.47, 0, −0.52). Here k is in the reciprocal axes of the conventional cell."]}, "run_times": {"relaxation_and_ground_state": ["The learned potential PET-OMat, first guess at the structure, which DFT may not use (12 atoms): 17 s on 4 vCPUs (AMD EPYC).", "r²SCAN+rVV10 single point, 9 runs (12 atoms, spin-polarised): from 81 s to 2.3 min (both of those: 36 k-points, light settings) on 4 vCPUs (Intel Xeon), summing to 15 min.", "r²SCAN+rVV10 single point, 21 runs (spin-polarised): from 28 s (24 atoms, 21 k-points, light settings) to 7.4 min (12 atoms, 162 k-points) on 16 vCPUs, summing to 44 min.", "r²SCAN+rVV10 relaxation, 2 runs (12 atoms, spin-polarised): 2.2 min (48 k-points, 7 steps) and 5.0 min (135 k-points, 6 steps) on 16 vCPUs (Intel Xeon).", "r²SCAN+rVV10 relaxation (12 atoms, 135 k-points, spin-polarised, 5 steps): 7.3 min on 32 vCPUs (Intel Xeon).", "r²SCAN+rVV10 single point (12 atoms, 36 k-points, light settings): 16 s on 4 vCPUs (Intel Xeon).", "r²SCAN+rVV10 single point, 3 runs (24 atoms, spin-polarised, light settings): from 15 s (20 k-points) to 51 s (48 k-points) on 16 vCPUs (Intel Xeon), summing to 86 s.", "r²SCAN+rVV10 relaxation (24 atoms, 72 k-points, spin-polarised, 8 steps): 1.8 min on 16 vCPUs (Intel Xeon).", "r²SCAN+rVV10 single point with band energies, 2 runs (12 atoms, 162 k-points, spin-polarised): 79 s (bands at 41 k-points) and 2.8 min (bands at 137 k-points) on 16 vCPUs (Intel Xeon).", "Together these used 21 vCPU-hours."]}}